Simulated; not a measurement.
{"formula": "Ge", "space_group": "P6_3/mmc", "property": "self-trapping of a carrier as a small polaron", "of": {"carrier": "hole"}, "method": {"name": "r²SCAN supercell at one k-point, searched from several distortions in PBEsol, with the carrier's self-interaction avoided by taking its energy from an orbital of the distorted, neutral cell and its forces from a run with a twentieth of it", "program": "VASP 6.6.1, with our DFT code for the permittivities", "known_error": "In 34 cases in oxides and halides, of which only three were free holes, it agreed with measurement on whether a carrier traps itself."}, "caution": "The crystal's structure or ground state is in some doubt; see the notes after the results.", "structure": {"cell": {"a": 3.996, "c": 6.603}, "sites": [["Ge", "4f", "1/3", "2/3", 0.063]], "relaxed_in": "r²SCAN", "starting_structure": "a calculated one from the Materials Project"}, "values": {"trapping_energy_eV": 0.0}, "ground_state": {"method": "r²SCAN", "program": "our DFT code", "energy_above_hull_meV_per_atom": 16, "magnetic_order": "none"}, "notes_on_the_results": {"notes": ["The supercell has 48 atoms, and its images lie 10.4 Å apart. In that cell, at one mean-value k-point, away from Γ, VASP relaxed four starting distortions with PBEsol, in which none bound the hole, and then the likeliest of them with r²SCAN. In r²SCAN, at that k-point, the undistorted cell's highest filled orbital is 100% on Ge, counting only what lies within spheres about the atoms.", "No self-trapped hole was found. From the likeliest starting structure it spread too far to count as localised in both functionals, even when the forces that it exerts on the atoms were artificially increased. So the trapping energy is given as 0. A large polaron, wider than the cell, isn't ruled out.", "The remaining notes are on the crystal's structure and ground state.", "Another structure of this formula, a measured one (COD 9011999) in space group Fd-3m, lies 15 meV per atom below the crystal.", "In r²SCAN, a gap as narrow as this crystal's is often half the real one, or less."]}, "run_times": {"this_property": ["Our DFT code, r²SCAN single point, 2 runs (4 atoms): 5 s (144 k-points) and 12 s (2,890 k-points) on 4 vCPUs (AMD EPYC).", "Our DFT code, r²SCAN DFPT permittivity and Born charges with their ground state (4 atoms, 144 k-points): 2.2 min on 4 vCPUs (AMD EPYC).", "Our DFT code, r²SCAN DFPT Γ-point phonons with their ground state (4 atoms, 144 k-points): 3.0 min on 4 vCPUs (AMD EPYC)."]}}